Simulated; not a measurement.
{"formula": "La6AsO12", "space_group": "R-3", "property": "electric field gradients and quadrupole couplings", "method": {"name": "r²SCAN", "program": "dft", "known_error": "In our tests on 74 crystals, none a known magnet or with a U, 83 quadrupole couplings lay typically 10% from the measured ones, but small ones can be far off, and in four salts with nearly degenerate d orbitals Fe's Mössbauer splittings were mostly 1.6 to 3 times too large."}, "notes": ["The gradients are for atoms at rest. Vzz is the tensor's principal value of largest size. A coupling is the size of eQVzz/h, for the isotope's tabulated quadrupole moment Q (Stone, IAEA, INDC(NDS)-0833, 2021). A site's number counts its element's sites in the structure's order.", "The gradients are those of the magnetic state, whose order, uneven filling of the orbitals or slight distortion can give a site a gradient or an asymmetry that the structure's symmetry forbids. Where it makes a site's atoms differ, the largest is given. An NQR line leaves out the hyperfine field of that order, which would split it.", "The remaining notes are on the crystal's structure and ground state.", "r²SCAN can give a metal moments that are too large, or that the real one lacks, and can choose the wrong order."], "caution": "Some of these results are doubtful; see the notes after them.", "structure": {"cell": {"a": 10.286, "c": 9.823}, "sites": [["La", "18f", 0.049, 0.2548, 0.6519], ["As", "3a", 0, 0, 0], ["O", "18f", 0.038, 0.2293, 0.4062], ["O", "18f", 0.0405, 0.1692, 0.8962]], "relaxed_in": "r²SCAN", "starting_structure": "a calculated one from the Alexandria database"}, "values": {"sites": {"La": {"Vzz_1e21_V_per_m2": -20.1, "asymmetry": 0.52, "isotope": "139La", "quadrupole_coupling_size_MHz": 100, "highest_NQR_line_MHz": 20.8}, "As": {"Vzz_1e21_V_per_m2": 1.5, "asymmetry": 0.0, "Vzz_axis": "along c", "isotope": "75As", "quadrupole_coupling_size_MHz": 11.3, "highest_NQR_line_MHz": 5.65}, "O1": {"Vzz_1e21_V_per_m2": 1.67, "asymmetry": 0.76, "isotope": "17O", "quadrupole_coupling_size_MHz": 1.04, "highest_NQR_line_MHz": 0.285}, "O2": {"Vzz_1e21_V_per_m2": 8.23, "asymmetry": 0.15, "isotope": "17O", "quadrupole_coupling_size_MHz": 5.09, "highest_NQR_line_MHz": 1.52}}}, "ground_state": {"method": "r²SCAN", "program": "dft", "energy_above_hull_meV_per_atom": 119, "magnetic_order": "ferromagnetic"}, "notes_on_the_results": {"notes": ["By Löwdin's projections, As's p orbital along the axis of Vzz holds 0.66 electrons, and the two across it 0.66 each on average. These counts move charge from anions to cations, so they compare only between sites with like neighbours, and to about 0.03 electron. In our tests an imbalance of under 0.2 electron followed the gradient poorly.", "At La, O1 and O2, a coarser mesh of k-points may change the gradient by up to a quarter, or by 0.04 × 10²¹ V/m² where it is small.", "The remaining notes are on the crystal's structure and ground state.", "The ground state's Fermi level lies about 0.1 eV below a gap of about 3.9 eV, with 1 hole between them for every 19 atoms. The crystal's carriers and moments are those of holes in its anions' p bands. A functional without exact exchange spreads such holes too far, and so can a hybrid on the same symmetric structure. A real crystal would probably trap them, on single anions or in bonds between two, and not be a magnetic metal."]}, "run_times": {"this_property": ["r²SCAN single point with electric field gradients, 2 runs (19 atoms, spin-polarised): 49 s (320 k-points) and 94 s (800 k-points) on 16 vCPUs (AMD EPYC).", "r²SCAN single point (19 atoms, 320 k-points, spin-polarised): 54 s on 16 vCPUs (AMD EPYC).", "Together these used 53 vCPU-minutes."]}}